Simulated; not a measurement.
{"formula": "Cs2Cd3Te4", "space_group": "Ibam", "property": "relaxed structure and ground state", "method": {"name": "revPBE+D3", "program": "dft", "in_general": "The crystal is relaxed with density functional theory in a plane-wave PAW code, using revPBE+D3, with spin. That is revPBE, a GGA functional, with the D3(BJ) correction for dispersion forces. DFT starts from a learned potential's guess (PET-MAD or PET-OMat) where that lies near the starting structure, and from the starting structure too where the guess goes far. A few collinear magnetic orders are tried wherever a moment survives, and the relaxation keeps the starting symmetry unless such an order lowers it. All this is at 0 K, for perfectly ordered crystals, without zero-point energy, spin–orbit coupling or a Hubbard U.", "caveats": ["Spin–orbit coupling, which is left out, may narrow this gap. In our tests on 257 tellurides, pooled over methods from PBE and r²SCAN to hybrids and G₀W₀, it took 0.2 eV off the gap in the median, and up to 0.6."]}, "values": {"volume_Å3_per_atom": 37.65, "density_g_per_cm3": 5.46, "formation_energy_eV_per_atom": -0.625, "band_gap_eV": 1.84, "least_direct_gap_eV": 1.84, "magnetic_order": "none"}, "structure": {"cell": {"a": 6.712, "b": 13.008, "c": 15.523}, "sites": [["Cs", "8j", 0.2302, 0.3775, 0], ["Cd", "4a", 0, 0, 0.25], ["Cd", "8g", 0, 0.2741, 0.25], ["Te", "16k", 0.2274, 0.8707, 0.3608]], "relaxed_in": "revPBE+D3", "starting_structure": "a measured one from the Crystallography Open Database", "before_relaxation": {"space_group": "Ibam", "cell": {"a": 6.667, "b": 13.01, "c": 15.39}, "sites": [["Cs", "8j", 0.2312, 0.378, 0], ["Cd", "4a", 0, 0, 0.25], ["Cd", "8g", 0, 0.2719, 0.25], ["Te", "16k", 0.2264, 0.8697, 0.3593]]}}, "measured": ["Measured at an unlisted temperature: a = 6.667 Å, b = 13.010 Å and c = 15.390 Å (Narducci and Ibers, Journal of Alloys and Compounds 306, 170, 2000; COD 1521662). The relaxed volume is 1.5% larger. In the measured cell, the relaxed fractional coordinates put every atom within 0.03 Å of its measured place."], "notes_on_the_results": {"notes": ["Relaxed Cs₂Cd₃Te₄: space group Ibam, 18 atoms in the primitive cell, 37.65 Å³ per atom, 5.46 g/cm³", "Neighbours: Cs has 8 Te at 3.88 to 4.01 Å [CsTe₈ cube]. Cd1 has 4 Te at 2.85 Å [CdTe₄ tetrahedron, angles 106 to 115°]. Cd2 has 4 Te (2 at 2.81 and 2 at 2.97 Å) and 2 Cd at 3.41 Å [CdTe₄ tetrahedron, angles 101 to 127°]. Te has 3 Cd (1 at 2.81, 1 at 2.85 and 1 at 2.97 Å) and 4 Cs at 3.88 to 4.01 Å.", "Formation energy: −0.625 eV per atom, from bcc Cs (space group Im-3m), hcp Cd (space group P6_3/mmc) and trigonal Te (space group P3_121).", "Magnetism: no moments survive from a start with parallel spins.", "Band gap (revPBE+D3): 1.84 eV, direct, at Γ. Spin–orbit coupling, which is left out, may narrow this gap. In our tests on 257 tellurides, pooled over methods from PBE and r²SCAN to hybrids and G₀W₀, it took 0.2 eV off the gap in the median, and up to 0.6."]}, "run_times": {"this_calculation": ["revPBE+D3 single point (18 atoms, 24 k-points, spin-polarised): 31 s on 4 vCPUs (AMD EPYC).", "revPBE+D3 relaxation (18 atoms, 24 k-points, 6 steps): 48 s on 4 vCPUs (Intel Xeon).", "revPBE+D3 relaxation (18 atoms, 72 k-points, 2 steps): 16 s on 16 vCPUs (Intel Xeon).", "revPBE+D3 single point with band energies (18 atoms, 24 k-points, bands at 29 k-points): 11 s on 16 vCPUs (AMD EPYC).", "revPBE+D3 single point with band energies (18 atoms, 24 k-points, bands at 4 k-points): 30 s on 4 vCPUs (Intel Xeon).", "s-dftd3, D3 dispersion energies at several volumes (18 atoms): 1 s on 4 vCPUs (Intel Xeon).", "Together these used 15 vCPU-minutes."]}}